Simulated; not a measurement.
{"formula": "HoPt3", "space_group": "Pm-3m", "property": "relaxed structure and ground state", "method": {"name": "r²SCAN", "program": "VASP 6.6.1", "in_general": "The crystal is relaxed with density functional theory in VASP, a plane-wave PAW code, using r²SCAN, a meta-GGA functional, with spin. DFT starts from a learned potential's guess (PET-MAD or PET-OMat) where that lies near the starting structure, and from the starting structure too where the guess goes far. A few collinear magnetic orders are tried wherever a moment survives, and the relaxation keeps the starting symmetry unless such an order lowers it. All this is at 0 K, for perfectly ordered crystals, without zero-point energy, spin–orbit coupling, a Hubbard U or long-range dispersion forces. VASP gives the energies, forces and stresses, and our own optimiser moves the atoms and the cell, with the stress corrected for the finite cutoff.", "caveats": ["Holding 4f in the core leaves false steps in formation energy. Beyond La's own error against measurement, our sesquioxides in plain r²SCAN are bound too weakly by 0.4 eV for each Pr, 0.2 for Nd and 0.1 for Sm, Gd or Lu, and too strongly by 0.1 for Tb to Er and 0.25 for Tm.", "The steps are smaller in halides and alloys. The energy above competing phases mostly cancels these steps. A frozen 4f shell overstates the lanthanides' contraction. In our r²SCAN tests against measured cells, insulators' volumes were typically 2% too large with Pr or Nd and 1 to 2% too small with Dy to Tm, against 0.5% too large with Y, La or Lu.", "Our PAW files hold the 4f electrons of Ho in the core, as those of a trivalent ion, so its 4f moments and levels are left out unless a method treats that shell by name."]}, "notes": ["Ho is calculated as trivalent, with its 4f electrons held in the core, so their moment and levels are left out.", "Holding 4f in the core leaves false steps in formation energy. Beyond La's own error against measurement, our sesquioxides in plain r²SCAN are bound too weakly by 0.4 eV for each Pr, 0.2 for Nd and 0.1 for Sm, Gd or Lu, and too strongly by 0.1 for Tb to Er and 0.25 for Tm. The steps are smaller in halides and alloys. The energy above competing phases mostly cancels these steps. A frozen 4f shell overstates the lanthanides' contraction. In our r²SCAN tests against measured cells, insulators' volumes were typically 2% too large with Pr or Nd and 1 to 2% too small with Dy to Tm, against 0.5% too large with Y, La or Lu."], "values": {"volume_Å3_per_atom": 16.96, "density_g_per_cm3": 18.36, "band_gap_eV": 0.0, "magnetic_order_without_4f_moments": "none"}, "structure": {"cell": {"a": 4.079}, "sites": [["Ho", "1a", 0, 0, 0], ["Pt", "3c", 0, 0.5, 0.5]], "relaxed_in": "r²SCAN", "starting_structure": "a measured one from the Crystallography Open Database", "before_relaxation": {"space_group": "Pm-3m", "cell": {"a": 4.058}, "sites": [["Ho", "1a", 0, 0, 0], ["Pt", "3c", 0, 0.5, 0.5]]}}, "measured": ["Measured at an unlisted temperature: a = 4.058 Å (Moriarty et al., Acta Crystallographica 19, 285, 1965; COD 2310228). The relaxed volume is 1.6% larger."], "notes_on_the_results": {"notes": ["Relaxed HoPt₃: space group Pm-3m, 4 atoms in the primitive cell, 16.96 Å³ per atom, 18.36 g/cm³", "Neighbours: Ho has 12 Pt at 2.88 Å [cuboctahedron]. Pt has 4 Ho at 2.88 Å and 8 Pt at 2.88 Å [cuboctahedron].", "Formation energy: −1.123 eV per atom, from hcp Ho (space group P6_3/mmc; taken without spin, though weak 5d moments would lower it by about 20 meV per atom) and fcc Pt (space group Fm-3m).", "Magnetism: no moments. No lower state came from starting with parallel spins. Ho's 4f moment is left out, since its 4f electrons are held in the core.", "Band gap (r²SCAN): none, so it is a metal. The density of states at the Fermi level, averaged over about 0.1 eV, is 0.71 per eV per atom."]}, "run_times": {"this_calculation": ["VASP, r²SCAN single point, 3 runs (4 atoms, light settings): from 25 s (5×5×5 k-mesh, spin-polarised) to 59 s (500 k-points, spin-polarised) on 4 vCPUs (AMD EPYC), summing to 1.9 min.", "The learned potential PET-OMat, finite-difference Hessian to precondition DFT's relaxation, 2 runs (4 atoms): 7 to 9 s each on 4 vCPUs (AMD EPYC).", "VASP, r²SCAN relaxation, 2 runs (4 atoms, 2 steps): 40 s (250 k-points) and 2.0 min (1,458 k-points) on 4 vCPUs (AMD EPYC).", "VASP, r²SCAN single point with band energies (4 atoms, 686 k-points, bands at 78 k-points): 54 s on 4 vCPUs (AMD EPYC).", "Together these used 23 vCPU-minutes."]}}